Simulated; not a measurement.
{"formula": "CuAuS4", "space_group": "P2/c", "property": "spin–orbit splittings at the band edges", "method": {"name": "r²SCAN with spin–orbit coupling", "program": "dft", "known_error": "In our tests on 11 semiconductors with no atom heavier than tellurium, r²SCAN's split-off energies were typically 5% under the measured ones (in Carrier and Wei, arXiv:cond-mat/0403409), while its gaps are usually too narrow, and its spin splittings have had only one test against measurement (Sakano et al., arXiv:1205.3005)."}, "notes": ["The bands, and so the gap, were made self-consistent with spin–orbit coupling, with no atom moved.", "The crystal has an inversion, which with time reversal keeps every level twofold, so no band's spins are split.", "Coordinates of k are in the reciprocal axes of the conventional cell.", "The remaining notes are on the crystal's structure and ground state.", "r²SCAN puts Cu's and Ag's filled d levels too high, so such a compound's gap is typically 0.6 to 1.1 eV too narrow, and can close."], "values": {"r²SCAN_gap_without_the_coupling_eV": 0.17, "r²SCAN_gap_with_the_coupling_eV": 0.19, "valence_top_at": "near k = (0.02, 0.5, 0.41)", "conduction_bottom_at": "zone-boundary point k = (0, 0.5, 0)", "valence_spin_splitting_meV": 0, "valence_spin_splitting_coefficient_α_eV_Å": 0, "conduction_spin_splitting_meV": 0, "conduction_spin_splitting_coefficient_α_eV_Å": 0}, "structure": {"cell": {"a": 7.634, "b": 4.256, "c": 8.41, "beta": 123.22}, "sites": [["Cu", "2e", 0, 0.0489, 0.25], ["Au", "2b", 0.5, 0.5, 0], ["S", "4g", 0.1952, 0.3904, 0.1919], ["S", "4g", 0.2803, 0.1353, 0.0341]], "relaxed_in": "r²SCAN", "starting_structure": "a calculated one from the Alexandria database"}, "ground_state": {"method": "r²SCAN", "program": "dft", "energy_above_hull_meV_per_atom": 37, "magnetic_order": "none"}, "notes_on_the_results": {"notes": ["Without the coupling, neither edge is a threefold level that lies clear of the other bands, so no split-off energy is given."]}, "run_times": {"this_property": ["r²SCAN+SOC single point with band energies (12 atoms, 80 k-points, with a search for the band edges over many further k-points): 19 s on 16 vCPUs (AMD EPYC)."]}}